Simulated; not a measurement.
{"step": "MoO2I2* + B* → MoO2I* + BI*", "covered_by": "B*, 26 in the cell, or 23.2 a nm²", "face": "Mo(110)", "about": "Part of a network of reactions for the thermal atomic layer deposition of Mo on itself. The slab was cut from the crystal at rev-vdW-DF2's lattice (a = 3.149 Å), and is 6.7 Å thick, with its lowest 50% of atoms held. In rev-vdW-DF2's tests of this slab with Cl, CO and an adatom, a finer k-mesh than the energies' moved an energy of adsorption by up to 0.03 eV (1.5%), a wider cell (where the site was the same) by 0.02 eV (0.8%), and more held layers by 0.02 eV (0.9%), where the percentages are of those energies' mean size. ", "method": "Plane-wave PAW DFT in our DFT code. rev-vdW-DF2 made the structures and vibrations, from starts that learned potentials proposed, and r²SCAN+rVV10, optB88-vdW and RPBE are single points on those structures. optB88-vdW is close kin to rev-vdW-DF2, so their agreement shows little. RPBE has no dispersion, so it binds large fragments too weakly, to the slab and to each other. A star marks what is adsorbed. Energies are electronic, with no zero-point energy unless they say so. PET-MAD ran with D3 dispersion. The slab is Mo64, with its lowest 32 atoms held, in a cell of 1.12 nm² by 27.5 Å, with a dipole correction. Its k-mesh is 2×2 shifted for structures and 3×3 for energies, which are extrapolated from a Gaussian smearing of 0.2 eV. Each energy had a search for lower electronic states. rev-vdW-DF2's also tested for a magnet, and the other methods have spin only where it found one. In a bond or a structure the slab's atoms are marked (s) and the layer's (l), and z is from the slab's highest atom under the layer alone. Atoms count as bonded within 1.22 times the sum of their covalent radii plus 0.1 Å, and hollows of different stacking aren't told apart. Wavenumbers are with the slab held still, so by the reduced mass the stretch of a bond to one of its atoms is too low, by up to about half where that atom is much the lighter. The layer is held still too, so the stretch of a heavy atom's bond to one of its light atoms can be several times too low. The layer serves as the surface. Its atoms stay near their places in the lowest arrangement found in which all touch the slab, and none of the slab's moves by over about 1.8 Å. Each energy is taken against that layer alone. Whatever the equation names is added to the whole layer. Whether such a layer would form, or last at a process's temperature, isn't tested here. Each reactant and product is at its lowest found, in a cell of its own with the whole layer. But MoO2I2* was sought by landing the free molecule, so a lower form may lie behind a barrier. A path may pass through such a form, and the values still count from the given one.", "the_layer_alone_in_rev-vdW-DF2": {"copies_by_their_bonds": {"B to 3 Mo": 22, "B to 4 Mo": 4}, "contacts_of_bonding_length_between_copies": {"B–B": 40}}, "search": "The learned potential PET-MAD began 18 scans and 40 guesses with the bonds half made, and refined the lowest. DFT tried 2 of its lowest paths, and a lower one may exist. Moves between sites are taken to be faster than the step.", "known_errors": ["Against 15 barriers of small molecules on Ru, Rh, Ir and NiAl, derived from measurements (three are those of functionals that match molecular beams, one of them RPBE), the mean absolute error was 0.41 eV (46% of the mean size) in rev-vdW-DF2, 0.50 (55%) in r²SCAN+rVV10, 0.35 (39%) in optB88-vdW and 0.16 (18%) in RPBE. On average rev-vdW-DF2 put the 7 from the gas 0.56 eV (77%) too low, the 5 splittings on the surface 0.29 eV (31%) too low and the 3 recombinations 0.28 eV (22%) too high. In rev-vdW-DF2, 29 differences between them of over 0.2 eV (0.87 on average) were 58% off, and 86% had the right sign. So rev-vdW-DF2 missed our pass mark (0.2 eV and 25%, with differences under 50% off and 85% right in sign). RPBE met it. Trends between faces are barely tested. No measured case had a halogen, a precursor or a large ligand, or was on Mo or a silicide.", "In all 26 whole reactions that were checked against tabulated enthalpies (of metal halides, carbonyls and RuO₄), all four methods put the way from the gaseous precursor to the film too far uphill, by a mean 1.6 to 1.9 eV a molecule (47% to 57% of the mean size). Their spread doesn't show this error, and how it's shared among the steps is unknown.", "That check is of clean faces. Among spectators only two values were checked, water's binding among O on Ru and CO's barrier to burning among O on Rh (with 0.44 of a layer, against the measured 0.5), and the mean absolute error was 0.18 eV (20% of the mean size) in rev-vdW-DF2, 0.33 (37%) in r²SCAN+rVV10, 0.18 (21%) in optB88-vdW and 0.27 (30%) in RPBE. These are too few for a pass.", "A lower arrangement may exist. A fragment that is no step's reactant has seldom had such a start.", "Of 161 random states and tops on covered faces, a search twice as long from another seed found one lower by over 0.1 eV for 29 (18%), by 1.12 eV at most, and only a higher one for 25. It found one for 1 of the 2 that had none.", "In 14 random cases with no spin in the narrower cells, VASP's r²SCAN+rVV10 gave the saddles' heights over their two ends within 0.008 eV of this program's on average (1.0% of their mean size), and 0.04 eV at worst."], "outcome": "On the lowest proposed path DFT couldn't converge this step's saddle, so the barrier is only an estimate, which may be too high or too low. The top is no stationary point: DFT relaxed it with its reacting coordinates held where PET-MAD's path was highest, and with springs on any other bond within the adsorbate that was about to part. Its distances from the slab were held too, as a first relaxation slid away from that point or was otherwise unsound. ", "top_above_the_reactants_eV": {"clean": {"rev-vdW-DF2": 1.06, "r²SCAN+rVV10": 1.16, "optB88-vdW": 1.05, "RPBE": 1.04}}, "in_rev-vdW-DF2": {"apart": {"MoO2I2*": "O to 1 B", "B*": "B to 6 B and 1 Mo"}, "at_the_top": {"bonds_to_the_slab_Å": {"O5–B(l)": [1.36], "B6–B(l)": [1.79, 1.79, 1.84, 1.85, 1.85, 1.86], "B6–Mo(s)": [2.26]}, "own_bonds_Å": {"Mo1–I2": 2.63, "Mo1–I3": 2.62, "Mo1–O4": 1.67, "Mo1–O5": 1.88}, "bader_charge_e": -0.57, "bader_charges_e": {"Mo1": 1.86, "I2": -0.28, "I3": -0.22, "O4": -0.69, "O5": -1.3, "B6": 0.07}, "work_function_eV": {"the_layer_alone": 5.95, "with_it": 5.4}, "moment_of_the_cell_μB": 0.47, "wavenumbers_cm-1": "34i 11i 9 32 44 67 109 176 180 212 239 266 397 473 557 588 835 986", "structure_Å": "Mo1 0.00 0.00 4.20; I2 0.92 2.32 5.02; I3 -1.91 -0.29 5.97; O4 1.17 -1.09 4.69; O5 -0.96 -0.67 2.73; B6 0.61 5.81 2.10; B(l) -1.53 -0.37 1.54; Mo(s) 0.61 5.80 -0.16; B(l) -0.79 6.80 1.59; B(l) 2.01 4.81 1.61; B(l) 0.82 7.58 1.61; B(l) 2.21 6.59 1.62; B(l) -1.00 5.02 1.62; B(l) 0.40 4.05 1.60"}}, "notes": ["The equation's B* is a further atom on the whole layer, which is often bound more weakly than the layer's own, and its coverage isn't the layer's. Handing the same piece to the layer's own atoms is another step, the plain splitting.", "MoO2I2* is bound differently on the clean face (Mo to 4 Mo; I to 4 Mo (×2); O to 3 Mo (×2)), so the two faces' values are of unlike states.", "MoO2I2* is taken as it lands from the gas, with no full bond from its Mo to the slab. A form with one may be much lower, and may be the one in which it lands on another face.", "The two faces' tops are bound in unlike ways, so their difference includes a change of path."], "doubts": ["Some of these results are doubtful; see the notes after them."], "notes_on_the_results": {"doubts": ["On PET-MAD 109 of 112 starts of MoO2I2* on the clean face broke up, so it may split as it lands. Its state is only the lowest that stayed whole."]}, "run_times": ["a search for a fragment's layers with the learned potential PET-MAD (90 atoms): 1,291 s on 16 vCPUs (AMD EPYC).", "anneals by molecular dynamics, and relaxations with a learned potential, and not DFT (90 atoms): 108 s on one shared H100.", "relaxations with a learned potential, and not DFT (90 atoms): 1 s on one shared H100.", "rev-vdW-DF2 relaxation of a slab in our DFT code, 5 runs (90 atoms): 45 to 388 s each on 16 vCPUs (AMD EPYC, Intel Xeon).", "rev-vdW-DF2 single point on a slab in our DFT code, with a search for lower electronic states, 4 runs (90 to 96 atoms): 60 to 927 s each on 16 vCPUs (AMD EPYC, Intel Xeon).", "a search for a fragment's poses with the learned potential PET-MAD (95 atoms): 482 s on 16 vCPUs (Intel Xeon).", "a search for a step's saddles with the learned potential PET-MAD (96 atoms): 1,736 s on 16 vCPUs (AMD EPYC).", "rev-vdW-DF2 search for a saddle and its ends in our DFT code, with the learned potential PET-MAD choosing the steps (96 atoms): 12,934 s on 16 vCPUs (AMD EPYC).", "r²SCAN+rVV10 single point on a slab in our DFT code, with a search for lower electronic states, 2 runs (90 to 96 atoms): 189 to 1,627 s each on 16 vCPUs (AMD EPYC, Intel Xeon).", "optB88-vdW single point on a slab in our DFT code, with a search for lower electronic states, 2 runs (90 to 96 atoms): 83 to 386 s each on 16 vCPUs (AMD EPYC, Intel Xeon).", "RPBE single point on a slab in our DFT code, with a search for lower electronic states, 2 runs (90 to 96 atoms): 106 to 336 s each on 16 vCPUs (AMD EPYC, Intel Xeon).", "rev-vdW-DF2 relaxation of a held top in our DFT code, with the learned potential PET-MAD choosing the steps (96 atoms): 311 s on 16 vCPUs (AMD EPYC).", "rev-vdW-DF2 force constants of an adsorbate by finite differences in our DFT code (96 atoms): 1,893 s on 16 vCPUs (Intel Xeon)."]}